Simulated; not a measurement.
{"formula": "AgZn2AlS4", "space_group": "I-42m", "property": "lattice thermal conductivity", "of": {"temperature_K": 300}, "method": {"name": "the phonons' Boltzmann equation with three-phonon, four-phonon and isotope scattering, and wave-like tunnelling between branches, on forces from r²SCAN", "program": "The DFT code, phono3py 4.13 and FourPhonon 1.3, with our own scripts for the force constants", "known_error": "In our test of r²SCAN near 300 K on 44 crystals that are bonded in three dimensions, it lay typically 13% above single crystals' measured values and 50% above polycrystals', and one in ten was off by a factor of 2."}, "notes": ["The crystal is taken as perfectly ordered, and any mixing of its elements on one kind of site, as in a solid solution, would usually lower the conductivity, and greatly if their masses differ widely.", "The conductivity is a mean over directions, for the perfect lattice as it is at 0 K, whether or not that survives to this temperature.", "The force constants were fitted to the forces in 140 randomly displaced supercells, with Born charges found by perturbation theory with r²SCAN.", "The strongest bonds set the cubic forces' share, which says little of a loosely held atom.", "The carriers' medians are weighted by the heat that each mode carries, and that of the free path needn't be the product of the other two. These medians follow whichever modes still carry the heat, so more scattering can raise them.", "Branches are counted from the lowest at each wavevector.", "The phonons' mesh has 1,210 wavevectors, and a listed mode's share of the heat is that of all its equivalent wavevectors together. The modes nearest Γ also stand for the longer waves that the mesh misses, so their shares, and those of the lowest frequencies, depend on the mesh. The four-phonon rates are sampled at random, so the lifetime and share of a mode that is scattered mostly that way can be far off.", "Tunnelling between branches is in the conductivity, and is left out of the shares of the heat and of the medians.", "The grains' walls are taken to scatter every phonon. The values by axis within one grain have the bulk crystal's tunnelling.", "Wavevectors q are in the reciprocal axes of the conventional cell.", "The remaining notes are on the crystal's structure and ground state.", "r²SCAN puts Cu's and Ag's filled d levels too high, so such a compound's gap is typically 0.6 to 1.1 eV too narrow, and can close."], "values": {"conductivity_W_per_m_K": 4.3, "conductivity_by_axis_W_per_m_K": {"a": 4.7, "b": 4.7, "c": 3.6}, "isotopically_pure_conductivity_W_per_m_K": 4.4, "conductivity_in_100_nm_grains_W_per_m_K": 2.2, "conductivity_by_axis_within_one_100_nm_grain_W_per_m_K": {"a": 2.4, "b": 2.4, "c": 1.8}, "frequency_below_which_heat_is_carried_in_100_nm_grains_cm-1": {"50%": 61, "90%": 128}, "percent_of_heat_by_the_lowest_three_branches_in_100_nm_grains": 50, "lattice_thermal_diffusivity_mm2_per_s": 2.4, "isochoric_heat_capacity_MJ_per_m3_K": 1.81, "heat_carriers": {"median_free_path_nm": 100, "median_speed_km_per_s": 2.2, "median_lifetime_ps": 43, "percent_of_heat_capacity_that_carries_half_the_heat": 0.33}, "frequency_below_which_heat_is_carried_cm-1": {"50%": 31, "90%": 104}, "percent_of_heat_by_frequency_cm-1": {"0 to 20": 26, "20 to 40": 36, "40 to 60": 11, "60 to 80": 8, "80 to 100": 7, "100 to 120": 5, "120 to 140": 2, "over 140": 4}, "percent_of_heat_by_branch": {"1": 33, "2": 26, "3": 14, "4": 6, "5": 6, "6": 3, "7 to 24": 12}, "modes_that_carry_the_most_heat": [{"branch": 2, "at": "q = (1/11, 0, 0)", "equivalent_wavevectors": 4, "frequency_cm-1": 16, "speed_km_per_s": 2.9, "lifetime_ps": 330, "percent_of_heat": 9.3}, {"branch": 1, "at": "q = (1/11, 0, 1/5)", "equivalent_wavevectors": 8, "frequency_cm-1": 17, "speed_km_per_s": 2.0, "lifetime_ps": 230, "percent_of_heat": 5.9}, {"branch": 1, "at": "q = (1/11, 0, 0)", "equivalent_wavevectors": 4, "frequency_cm-1": 15, "speed_km_per_s": 2.7, "lifetime_ps": 210, "percent_of_heat": 5.3}, {"branch": 3, "at": "q = (1/11, 0, 0)", "equivalent_wavevectors": 4, "frequency_cm-1": 27, "speed_km_per_s": 4.8, "lifetime_ps": 63, "percent_of_heat": 5.0}, {"branch": 3, "at": "q = (0, 0, 1/5)", "equivalent_wavevectors": 2, "frequency_cm-1": 31, "speed_km_per_s": 4.5, "lifetime_ps": 91, "percent_of_heat": 3.9}, {"branch": 1, "at": "q = (1/11, 1/11, 1/5)", "equivalent_wavevectors": 8, "frequency_cm-1": 22, "speed_km_per_s": 2.1, "lifetime_ps": 140, "percent_of_heat": 3.3}, {"branch": 1, "at": "q = (1/11, 1/11, 0)", "equivalent_wavevectors": 4, "frequency_cm-1": 16, "speed_km_per_s": 2.0, "lifetime_ps": 230, "percent_of_heat": 2.8}, {"branch": 3, "at": "q = (1/11, 0, 1/5)", "equivalent_wavevectors": 8, "frequency_cm-1": 42, "speed_km_per_s": 4.1, "lifetime_ps": 26, "percent_of_heat": 2.7}], "heat_capacity_weighted_anharmonic_linewidth_percent_of_frequency": 2.0, "cubic_forces_at_classical_thermal_displacements_percent_of_harmonic": 20, "four_phonon_percent_of_heat_carrying_phonons_scattering": 23, "tunnelling_percent_of_conductivity": 2}, "structure": {"cell": {"a": 5.538, "c": 10.63}, "sites": [["Ag", "2a", 0, 0, 0], ["Zn", "4d", 0, 0.5, 0.25], ["Al", "2b", 0, 0, 0.5], ["S", "8i", 0.2292, 0.2292, 0.3711]], "relaxed_in": "r²SCAN", "starting_structure": "a calculated one from the Alexandria database"}, "ground_state": {"method": "r²SCAN", "program": "dft", "energy_above_hull_meV_per_atom": 13, "magnetic_order": "none"}, "notes_on_the_results": {"notes": ["The conductivity would be 33% higher without four-phonon scattering, and unchanged in the relaxation-time approximation.", "Our own correction for the longest sound waves, which phono3py's mesh samples poorly, gives 17% of the conductivity.", "Tunnelling isn't calculated again for the mean values without four-phonon scattering, with one isotope of each element and in grains, but is held at 0.10 W/(m K).", "By the fitted force constants, the lowest optical mode at Γ is 58 cm⁻¹, moving the atoms mostly perpendicular to c, with 54% of its kinetic energy on Ag, 31% on Zn and 15% on S; and the lowest mode of the waves that double the cell, at q = (1/2, 1/2, 0), is 49 cm⁻¹, moving the atoms mostly perpendicular to c, with 80% of its kinetic energy on Ag and 15% on S.", "A separate calculation of its harmonic spectrum, by frozen waves, found no imaginary mode at its own wavevectors."]}, "run_times": {"this_property": ["Drawing of randomly displaced supercells: 1 s on 4 vCPUs (AMD EPYC).", "r²SCAN single point, 68 runs: from 7 s (40 atoms, 9 k-points) to 20 s (40 atoms, 24 k-points) on 16 vCPUs (AMD EPYC), summing to 12 min.", "r²SCAN single point, 76 runs: from 11 s (24 atoms, 12 k-points) to 29 s (32 atoms, 12 k-points) on 4 vCPUs (AMD EPYC), summing to 24 min.", "r²SCAN DFPT permittivity and Born charges with their ground state (8 atoms, 5×5×5 k-mesh, further k-points of its own for the field's response): 10 s on 16 vCPUs (AMD EPYC).", "phono3py and FourPhonon, phonon Boltzmann transport with three-phonon scattering and randomly sampled four-phonon processes, after a fit of force constants to given forces (8 atoms, 1,210 three-phonon q-points): 2.8 min on 16 vCPUs (AMD EPYC).", "Together these used 5.6 vCPU-hours."]}}